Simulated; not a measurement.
{"formula": "RhF3", "space_group": "Fd-3m", "property": "effective masses", "method": {"name": "r²SCAN without spin–orbit coupling or phonons, as the bare bands' conductivity masses, averaged over each edge's carriers at 300 K", "program": "The DFT code and BoltzTraP2 26.3.1"}, "notes": ["The distance to the next band is the least at one k-point, among the states within 0.1 eV of the edge.", "The remaining notes are on the crystal's structure and ground state.", "In our tests on compounds of Rh, Ir, Pd, Pt or Au with oxygen or a halogen, the gap in r²SCAN was typically 30 to 50% narrower than HSE06's, which may itself be too wide."], "caution": "Some of these results are doubtful; see the notes after them.", "structure": {"origin_choice": 2, "cell": {"a": 10.27}, "sites": [["Rh", "16c", 0, 0, 0], ["F", "48f", 0.3261, 0.125, 0.125]], "relaxed_in": "r²SCAN", "starting_structure": "a calculated one from the Open Quantum Materials Database"}, "values": {"electron_mass_mₑ": 3.2, "electron_density_of_states_mass_mₑ": 5.2, "effective_density_of_conduction_states_at_300_K_per_cm3": 3e+20, "conduction_bottom_at": "Γ", "distance_to_the_next_conduction_band_eV": 0.0, "hole_mass_mₑ": 4.8, "hole_density_of_states_mass_mₑ": 15, "effective_density_of_valence_states_at_300_K_per_cm3": 1.4e+21, "valence_top_at": "L", "distance_to_the_next_valence_band_eV": 0.0}, "ground_state": {"method": "r²SCAN", "program": "dft", "energy_above_hull_meV_per_atom": 31, "magnetic_order": "none"}, "notes_on_the_results": {"notes": ["Two bands meet at the conduction bottom.", "With spin–orbit coupling the valence top is at Γ, so the holes' masses may differ from these.", "The gap of these bands, 1.38 eV, is well under HSE06's with spin–orbit coupling, 3.06, but HSE06 can overstate the gaps of such compounds, so either may be the nearer.", "The remaining notes are on the crystal's structure and ground state.", "The crystal lies 31 meV per atom above another structure of this formula, a measured one (COD 2310599) in space group R-3c."], "on_the_method": {"known_error": "We have no test on bands as narrow as its electrons' and holes', whose masses depend strongly on the functional, and whose real carriers often hop as small polarons."}}, "run_times": {"this_property": ["r²SCAN single point with band energies, 2 runs (16 atoms, 4×4×4 k-mesh): 7 s (bands at 2 k-points) and 10 s (bands at 16 k-points) on 4 vCPUs (AMD EPYC).", "r²SCAN single point with band energies, 4 runs (16 atoms, 4×4×4 k-mesh): from 6 s (bands at 70 k-points) to 19 s (bands at 320 k-points) on 16 vCPUs (AMD EPYC), summing to 52 s.", "BoltzTraP2, band interpolation and Boltzmann transport (16 atoms, 7 bands, 142 irreducible k-points): 6 s on 4 vCPUs (Intel Xeon).", "Together these used 15 vCPU-minutes."]}}